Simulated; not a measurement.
{"formula": "Fe3GaSn2", "space_group": "P6/mmm", "property": "orbital make-up of the electronic states", "method": {"name": "r²SCAN, with Löwdin's projections of the states", "program": "our DFT code", "known_error": "In our tests on 61 crystals, our DFT code and VASP agreed within 0.05 eV on a centre and 1 point on a share nine times in ten, but another choice of orbitals often changes a share by 10 to 60% of itself, and typically moves a centre by 0.1 eV, or by 0.3 for an early metal's d and 0.7 for a metal's p."}, "notes": ["Our DFT code projects the states on free atoms' orbitals, made orthogonal by Löwdin's method, and our own script averages over energy, so counts and shares are approximate.", "A shell's centre is the mean energy of the middle 80% of its filled states, over all its element's atoms, and its marks are the means around their 10% and 90% points. Its count includes its share of the bonds, so a formally empty shell has one too.", "Energies are from the Fermi level, and states are counted down to −12 eV, or −17 for Ga 4s, Ga 4p, Sn 5s and Sn 5p. A shell may have gaps between its marks, so its centre is a mean and needn't be a level. Weight in a distant band can pull a mark far out, and the centre too.", "Densities of states are of both spins, and are converged to about 5%, except beside narrow peaks and in dips. Those at the Fermi level are averaged over about 0.1 eV, so beside a steep edge they take in its tail.", "The rest of the states lies in shells that aren't named, such as most elements' outer s, or in no orbital, as between the atoms. Most metals' empty p shells aren't projected on, so their neighbours' counts and shares take in part of that weight.", "These states are calculated without spin–orbit coupling, which would split Sn 5p.", "The remaining notes are on the crystal's structure and ground state.", "r²SCAN puts the magnetic metals Cr, Fe and Co too low in energy beside many of their compounds, so one that has been made can seem unstable, most of all where that element is among its competing phases. r²SCAN puts grey tin, the reference for Sn, about 0.1 eV per atom too far below white tin, the metal (against the real difference in Mehl et al., arXiv:2010.07168). So a metal's formation energy can be about 0.1 eV too high for each Sn atom, as our fit to measured intermetallics also finds, with a wide scatter. That changes its energy above the hull only where elemental Sn is a competing phase.", "r²SCAN can give a metal moments that are too large, or that the real one lacks, and can choose the wrong order."], "values": {"filled_shells": {"Fe 3d": {"electrons_per_atom": 6.8, "centre_eV": -2.73, "lower_mark_eV": -4.5, "upper_mark_eV": -1.0}, "Ga 4s": {"electrons_per_atom": 1.4, "centre_eV": -6.45, "lower_mark_eV": -8.2, "upper_mark_eV": -2.7}, "Ga 4p": {"electrons_per_atom": 2.2, "centre_eV": -3.09, "lower_mark_eV": -7.4, "upper_mark_eV": -1.1}, "Sn 5s": {"electrons_per_atom": 1.4, "centre_eV": -8.23, "lower_mark_eV": -10.7, "upper_mark_eV": -3.7}, "Sn 5p": {"electrons_per_atom": 2.9, "centre_eV": -3.93, "lower_mark_eV": -8.1, "upper_mark_eV": -1.3}}, "states_at_the_fermi_level_per_eV_per_atom": 0.31, "mean_states_per_eV_per_atom_in_ranges_from_the_fermi_level": {"−1.5 to 0 eV": 0.63, "−0.3 to 0 eV": 0.37, "0 to 0.3 eV": 0.36, "0 to 1.5 eV": 0.77}, "shares_at_the_fermi_level_percent": {"Fe 3d": 72, "Sn 5p": 11, "Ga 4p": 9, "Sn 5s": 2, "the rest": 5}, "states_at_the_fermi_level_per_eV_per_atom_of_its_element": {"Fe 3d": 0.45, "Ga 4s": 0.003, "Ga 4p": 0.18, "Sn 5s": 0.015, "Sn 5p": 0.11}}, "structure": {"cell": {"a": 5.132, "c": 4.511}, "sites": [["Fe", "3f", 0.5, 0, 0], ["Ga", "1a", 0, 0, 0], ["Sn", "2d", "1/3", "2/3", 0.5]], "relaxed_in": "r²SCAN", "starting_structure": "a calculated one, made by putting other elements into a structure from the Materials Project or the Crystallography Open Database and relaxing it with the learned potential PET-OMat"}, "ground_state": {"method": "r²SCAN", "program": "our DFT code", "energy_above_hull_meV_per_atom": 86, "magnetic_order": "antiferromagnetic"}, "notes_on_the_results": {"notes": ["Within 1.5 eV of the Fermi level the density of states, per eV and atom and averaged over about 0.1 eV, is highest (1.29) at +1.45 eV. Within 1.5 eV of the Fermi level it is lowest (0.30) at +0.05 eV."]}, "run_times": {"this_property": ["Our DFT code, r²SCAN single point with density of states (12 atoms, 256 k-points, 1,800-point k-mesh for the density of states, spin-polarised): 26 s on 16 vCPUs (AMD EPYC)."]}}